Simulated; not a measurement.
{"formula": "CdO", "space_group": "Fm-3m", "property": "the optical frequencies, with the atoms that move in each", "method": {"name": "lattice dynamics at Γ, starting from the crystal as relaxed in r²SCAN", "program": "our DFT code", "run_in": "r²SCAN", "as_run": ["Our DFT code calculated the vibrations at Γ by perturbation theory in r²SCAN, for the relaxed crystal."], "in_general": "The harmonic frequencies at the zone centre of the primitive cell are calculated in the ground state's own method and magnetic order, for a metal or an insulator. They leave out the longitudinal shift, anharmonicity and the rest of the zone, so they can't show that a crystal is stable. Against 15 or more crystals' measurements, r²SCAN's and HSE06's highest frequency was typically 2 or 3% off, more if soft. Our DFT code gives the force constants, or VASP the forces on displaced atoms, from which our own scripts take them. The scripts impose the crystal's symmetry and the acoustic sum rule, and find the modes."}, "notes": ["Our DFT code calculated the vibrations at Γ by perturbation theory in r²SCAN, for the relaxed crystal."], "structure": {"cell": {"a": 4.706}, "sites": [["Cd", "4a", 0, 0, 0], ["O", "4b", 0.5, 0.5, 0.5]], "relaxed_in": "r²SCAN", "starting_structure": "a measured one from the Crystallography Open Database"}, "values": {"lowest_optical_vibration_at_Γ_in_cm⁻¹": 264, "highest_vibration_at_Γ_without_the_longitudinal_shift_in_cm⁻¹": 264}, "notes_on_the_results": {"notes": ["Optical vibrations at Γ in cm⁻¹: 264 (×3). Its kinetic energy is 88% O and 12% Cd. In a polar crystal these are the transverse frequencies.", "Each element's frequency in cm⁻¹, if one of its atoms moved in every primitive cell, all in step, with the other atoms held, as a root mean square over sites and directions: Cd 93 and O 247. That leaves out the forces between an atom and its own copies, the nearest 3.3 Å away, so an atom that moved alone could be far faster. The root mean square of all the frequencies at Γ, with the three acoustic ones as zero, is 186 cm⁻¹."]}, "run_times": {"this_calculation": ["Our DFT code, r²SCAN DFPT Γ-point phonons with their ground state (2 atoms, 20×20×20 k-mesh): 57 s on 16 vCPUs (Intel Xeon)."]}}